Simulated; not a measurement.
{"formula": "SrMoN3", "space_group": "P1", "property": "refractive index and optical absorption", "method": {"name": "r²SCAN by independent particles, moved to HSE06's gap, without excitons, local fields, phonons or spin–orbit coupling", "program": "dft", "known_error": "In our tests on 54 crystals with direct gaps over 1.2 eV, it missed the refractive index measured below the gap by 3% on average, while Abbe numbers were about a quarter too high, and absorption near the edge was often only half the measured."}, "notes": ["The onsets share the error of HSE06's gap. In our tests on 150 semiconductors to which it gave 1 to 4 eV, HSE06 missed the measured gap by 0.3 eV on average, and was up to about 1 eV too narrow in ionic ones."], "caution": "The crystal's structure or ground state is in some doubt; see the notes after the results.", "structure": {"cell": {"a": 3.665, "b": 6.319, "c": 6.616, "alpha": 109.94, "beta": 96.42, "gamma": 90.7}, "sites": [["Sr", "1a", 0, 0, 0], ["Sr", "1a", 0.0637, 0.5366, 0.4672], ["Mo", "1a", 0.4763, 0.5125, 0.984], ["Mo", "1a", 0.5392, 0.037, 0.4802], ["N", "1a", 0.0642, 0.1056, 0.4229], ["N", "1a", 0.5127, 0.337, 0.1422], ["N", "1a", 0.5221, 0.8096, 0.1673], ["N", "1a", 0.5531, 0.8701, 0.6455], ["N", "1a", 0.6517, 0.3822, 0.6819], ["N", "1a", 0.9462, 0.4907, 0.8427]], "relaxed_in": "r²SCAN", "starting_structure": "a calculated one from the Alexandria database"}, "values": {"refractive_index_at_long_wavelengths": 2.86, "electronic_permittivity": 8.16, "refractive_index_at_589_nm": 3.07, "refractive_index_at_589_nm_by_polarisation": {"at 47° from c": 3.01, "at 29° from b": 2.83, "at 13° from a": 3.49}, "birefringence_at_long_wavelengths": 0.412, "birefringence_at_589_nm": 0.666, "abbe_number": null, "onset_of_direct_absorption_at_1_per_μm_eV": 1.62, "onset_above_band_gap_eV": 0.19, "onset_of_direct_absorption_at_10_per_μm_eV": 1.93, "direct_absorption_at_589_nm_per_μm": 13, "efficiency_of_an_ideal_solar_cell_0.5_μm_thick_by_direct_absorption_percent": 25.6}, "ground_state": {"method": "r²SCAN", "program": "dft", "energy_above_hull_meV_per_atom": 54, "magnetic_order": "none"}, "notes_on_the_results": {"notes": ["Every transition is moved up by 0.61 eV, which makes the least direct gap 1.61 eV, as in HSE06. The band gap in HSE06 is 1.42 eV, and without phonons nothing is absorbed between the two.", "The transition across r²SCAN's least direct gap, at Γ, is weak: its Kane energy 2|p|²/m is 0.36 eV, as a mean over polarisations. The first transition at that point whose mean Kane energy is 1 eV or more lies 1.49 eV higher.", "Some polarisation reaches 1 per μm at 1.61 eV, and at 2.42 eV all of them do, a spread of 0.82 eV. The first polarisation lies at 49° from c and the last at 34° from b, 84° apart.", "Up to 9 eV, the mean ε₂, smoothed by 0.1 eV, has peaks of 4.0 at 2.1 eV, 8.9 at 3.3 eV, 6.8 at 4.4 eV and 7.6 at 6.3 eV.", "Light of 589 nm lies above the direct gap, so the index there is the real part of a complex one, which we haven't tested and which can change fast with the wavelength. The mean index doesn't rise from 656 nm to 486, where it is 3.42 and 3.22, so it has no Abbe number.", "Sunlight (AM1.5G) offers 31.9 mA/cm² above the band gap of 1.42 eV, of which a film 500 nm thick on a mirror, with no reflection at its front, absorbs 24.8 by direct transitions. With only the radiative loss of a perfect absorber with that gap, a film's efficiency would be 25.6%.", "The remaining notes are on the crystal's structure and ground state.", "Learned potentials relaxed some other structures of this formula and put them higher, and DFT didn't calculate them, so one may still be lower.", "At its size, the gap in r²SCAN is typically 20 to 40% too narrow, by our tests, and can be under half the real one."]}, "run_times": {"this_property": ["HSE06 single point with band energies (10 atoms, 128 k-points, bands at 4 k-points): 30 s on 16 vCPUs (AMD EPYC).", "r²SCAN single point with independent-particle optics (10 atoms, 240 k-points, 120-point k-mesh for the optics, 90 bands, k·p interpolation between the k-points): 27 s on 16 vCPUs (AMD EPYC).", "r²SCAN single point with independent-particle optics (10 atoms, 240 k-points, 1 k-point for the optics, 34 empty bands): 23 s on 16 vCPUs (AMD EPYC).", "Together these used 21 vCPU-minutes."]}}